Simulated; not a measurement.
{"formula": "InAlP2", "space_group": "P-4m2", "property": "a dopant's or impurity's charge states, levels and formation energy", "of": {"defect": "C on In's site"}, "series": ["Guests on In's site in InAlP2 (P-4m2)", "C on In's site in different crystals"], "results": {"r²SCAN": {"method": {"name": "r²SCAN supercell at one k-point, searched from several starting structures in PBEsol, corrected for its size, and set against HSE06's band edges, with the energies of the states that are stable or nearly so from a larger supercell of 96 atoms", "program": "VASP 6.6.1 for the supercells and the alignment of the band edges, and our DFT code for the host's permittivities, gap in HSE06 and competing phases, with our own scripts for the search, the relaxations and the size correction", "known_error": "As it's run here, 16 levels of single donors were 0.12 eV from measured ones on average, or 39% of their mean depth. It gave no value for 4 more, which may be the harder ones. The tests of the method as it's run here weren't blind: the calculation, and our rules for which values count, were refined after results on those cases had been seen, though nothing was fitted to them. With earlier builds and no larger supercell, a blind test missed our pass mark on 20 donors, whose depths were 0.15 eV from measured ones on average (75% of the mean depth). Formation energies were checked only for 8 interstitial 3d metals in Si, and were 0.43 eV (16%) from measured ones on average, and mostly too low.", "formation_energies": "They are VASP's, all shifted by under 0.01 eV, which is our DFT code's difference from it on single points at a charge of +1, each with its own elements. That is because VASP's PAW files here are lighter."}, "values": {"host_band_gap_in_HSE06_eV": 2.27, "stable_charges": [1, 0, -1], "transition_levels": [{"charges": "+1/0", "above_valence_band_eV": 1.27, "below_conduction_band_eV": 1.0}, {"charges": "0/-1", "above_valence_band_eV": 1.56, "below_conduction_band_eV": 0.71}], "formation_energy_with_fermi_level_at_valence_band_top_eV": {"+1": 2.92, "0": 4.18, "-1": 5.74, "-2": 8.14, "-3": 10.42}, "formation_energy_with_fermi_level_in_mid_gap_eV": 4.05, "growth_for_these_energies": {"favours_the_defect": "most", "chemical_potentials_from_elements_at_0_K_eV": {"C": 0.0, "In": -0.76}, "in_equilibrium_with": ["the phases into which the crystal would decompose, in its place", "elemental C", "elemental P", "solid InP from the Materials Project"]}, "unpaired_electrons": {"+1": 0, "0": 1, "-1": 0}, "capture_of_a_carrier": {"charge_before": 0, "captures": "hole", "zero_phonon_line_eV": 1.27, "relaxation_energy_eV": 0.71, "mean_phonon_energy_meV": 16, "huang_rhys_factor": 44.8, "classical_barrier_to_nonradiative_capture_eV": 0.11, "emission_peak_if_radiative_eV": 0.56, "emission_width_at_300_K_eV": 0.46}}, "bader_charges": {"method": "Bader's partition of r²SCAN's density in our DFT code, on VASP's structures and spins, in units of e. They are usually much smaller than formal charges.", "by_the_cell's_charge": {"+1": {"guest": -1.01, "atom_that_it_replaces": 0.97, "nearest_neighbours": [{"element": "P", "count": 4, "mean_charge": -0.89, "in_the_perfect_crystal": -1.58}]}, "0": {"guest": -1.49, "atom_that_it_replaces": 0.97, "nearest_neighbours": [{"element": "P", "count": 3, "mean_charge": -0.67, "in_the_perfect_crystal": -1.58}]}, "−1": {"guest": -1.76, "atom_that_it_replaces": 0.97, "nearest_neighbours": [{"element": "P", "count": 3, "mean_charge": -0.67, "in_the_perfect_crystal": -1.58}]}}}, "second_code": {"method": "Our DFT code repeated the stable states in r²SCAN as single points on VASP's structures and spins, with its own PAW files and its own energies of the elements. It then searched each for a lower electronic state, with the spin free and the atoms held. The structures, the band edges, any change in a larger supercell and any hydrogen-like estimate are taken from the first calculation, so those aren't checked.", "levels_above_valence_band": {"(+1/0)": {"VASP_eV": 1.27, "dft_eV": 1.3, "difference_as_percent_of_the_gap": 1.4}, "(0/−1)": {"VASP_eV": 1.56, "dft_eV": 1.55, "difference_as_percent_of_the_gap": -0.1}}, "formation_energy_from_the_elements_in_mid_gap": {"VASP_eV": 4.81, "dft_eV": 4.81, "difference_as_percent": -0.1}, "search_by_charge": {"+1": "It found no state more than 0.05 eV lower.", "0": "It found no state more than 0.05 eV lower.", "−1": "It found no state more than 0.05 eV lower."}}, "g0w0": {"method": "Our DFT code ran G₀W₀ from r²SCAN, without spin–orbit coupling, on the host's own cell, with a k-mesh of 4×4×3, and on the defect's closed shells, with the supercell's 48 sites and one k-point. A closed shell's quasiparticle gives the level with the atoms held, and our own code corrects that for the cell's size, taking its charge as a point. VASP's energy of the relaxation that follows is added where an electron leaves, and subtracted where one arrives. A level that takes several electrons at once is the mean of its steps. These levels weren't converged in the cell's size or checked against measurements, and a d or f level can depend strongly on the functional from which G₀W₀ starts.", "host's_gap_eV": 2.49, "levels": {"(+1/0)": {"r²SCAN's_level_as_percent_of_HSE06's_gap": 56, "G₀W₀'s_level_above_its_valence_band_eV": 1.43, "as_percent_of_its_gap": 57, "steps": [{"from_charge": 1, "to_charge": 0, "G₀W₀'s_level_with_the_atoms_held_eV": 1.79, "r²SCAN's_relaxation_energy_eV": 0.43, "change_in_a_larger_supercell_eV": 0.07}]}, "(0/−1)": {"r²SCAN's_level_as_percent_of_HSE06's_gap": 69, "G₀W₀'s_level_above_its_valence_band_eV": 1.65, "as_percent_of_its_gap": 66, "steps": [{"from_charge": -1, "to_charge": 0, "G₀W₀'s_level_with_the_atoms_held_eV": 1.44, "r²SCAN's_relaxation_energy_eV": 0.24, "change_in_a_larger_supercell_eV": -0.03}]}}}}, "HSE06": {"method": {"name": "HSE06 supercell at one k-point, with the atoms relaxed from where r²SCAN left them after a search in PBEsol, and corrected for its size, with r²SCAN's changes of energy in a larger supercell of 96 atoms", "program": "Our DFT code, after the semilocal runs in VASP 6.6.1, with our own scripts for the search, the relaxations and the size correction", "known_error": "As it's run here, 19 levels of single donors were 0.10 eV from measured ones on average, or 32% of their mean depth. It gave no value for 1 more, which may be the harder ones. The tests of the method as it's run here weren't blind: the calculation, and our rules for which values count, were refined after results on those cases had been seen, though nothing was fitted to them. With an earlier build of VASP, no larger supercell and the atoms held, a blind test missed our pass mark on 20 donors, whose depths were 0.13 eV from measured ones on average (59% of the mean depth)."}, "values": {"host_band_gap_eV": 2.27, "stable_charges": [1, 0, -1], "transition_levels": [{"charges": "+1/0", "above_valence_band_eV": 1.4, "below_conduction_band_eV": 0.87}, {"charges": "0/-1", "above_valence_band_eV": 1.51, "below_conduction_band_eV": 0.76}], "capture_of_a_carrier": {"charge_before": 0, "captures": "hole", "zero_phonon_line_eV": 1.4, "relaxation_energy_eV": 0.95, "mean_phonon_energy_meV": 16, "huang_rhys_factor": 60.8, "classical_barrier_to_nonradiative_capture_eV": 0.05, "emission_peak_if_radiative_eV": null, "emission_width_at_300_K_eV": null}}}, "DD-RSH-CAM": {"method": {"name": "DD-RSH-CAM supercell at one k-point, with the atoms relaxed from where r²SCAN left them after a search in PBEsol, and corrected for its size, with r²SCAN's changes of energy in a larger supercell of 96 atoms", "program": "Our DFT code, after the semilocal runs in VASP 6.6.1, with our own scripts for the search, the relaxations and the size correction", "known_error": "As it's run here, 20 levels of single donors were 0.15 eV from measured ones on average, or 50% of their mean depth, and mostly too deep. The tests of the method as it's run here weren't blind: the calculation, and our rules for which values count, were refined after results on those cases had been seen, though nothing was fitted to them. With an earlier build of VASP, no larger supercell and the atoms held, a blind test missed our pass mark on 17 donors, whose depths were 0.19 eV from measured ones on average (79% of the mean depth)."}, "values": {"host_band_gap_eV": 2.38, "stable_charges": [1, 0, -1], "transition_levels": [{"charges": "+1/0", "above_valence_band_eV": 1.45, "below_conduction_band_eV": 0.92}, {"charges": "0/-1", "above_valence_band_eV": 1.62, "below_conduction_band_eV": 0.76}], "capture_of_a_carrier": {"charge_before": 0, "captures": "hole", "zero_phonon_line_eV": 1.45, "relaxation_energy_eV": 0.92, "mean_phonon_energy_meV": 16, "huang_rhys_factor": 58.0, "classical_barrier_to_nonradiative_capture_eV": 0.08, "emission_peak_if_radiative_eV": 0.53, "emission_width_at_300_K_eV": 0.52}}}}, "agreement": "The functionals r²SCAN, HSE06 and DD-RSH-CAM agree that this defect can turn positive (a donor level) or negative (an acceptor level), and that it is stable at a charge of +1, 0 and −1. A level counts here however deep it is, and needn't dope the crystal. Of the levels that can be compared, (+1/0) differs most: r²SCAN, HSE06 and DD-RSH-CAM put it 56%, 62% and 61% of the way up their gaps, and differ by 6% of the gap. These results aren't independent: the hybrids start from r²SCAN's structures and spins, or from each other's, and try no other charge, and r²SCAN takes HSE06's band edges.", "formation_energy_from_the_elements_in_mid_gap": {"about": "The guest comes from its element at 0 K, and any atom that it replaces returns to its own, so no compound limits their chemical potentials. The Fermi level is in the middle of HSE06's gap, and each method has its own lowest charge there. The elements have r²SCAN's structures and magnetic orders in each method, but for weak moments and moves worth under 0.05 eV, and any change that r²SCAN found in a larger supercell is added in each. Unless it's noted otherwise, the r²SCAN and rev-vdW-DF2 values are VASP's, shifted by our DFT code's difference from it on single points in r²SCAN. The HSE06 value comes from the same code and supercells as its levels, with no dispersion forces. The rev-vdW-DF2 value comes from single points in VASP on r²SCAN's structures and spins, at each charge within 0.5 eV of the lowest in r²SCAN. HSE06's and rev-vdW-DF2's formation energies haven't been checked against measurements.", "r²SCAN": {"program": "VASP, shifted towards our DFT code", "charge": 1, "energy_eV": 4.81}, "HSE06": {"program": "our DFT code", "charge": 1, "energy_eV": 4.79, "by_charge_with_fermi_level_at_valence_band_top_eV": {"+1": 3.66, "0": 5.06, "−1": 6.57}}, "rev-vdW-DF2": {"program": "VASP, shifted towards our DFT code", "charge": 1, "energy_eV": 4.01}, "agreement": {"on_the_sign": "they agree", "spread_eV": 0.8, "spread_as_percent_of_the_mean_size": 18}}, "explaining_quantities": {"about": "These are for the first supercell, and the charges that came out stable, except those whose energy is only an estimate. Each functional relaxes from the last one's structure, and stops once it's predicted to gain under 8 meV more (16 in r²SCAN, after its first step), so distances may be a few hundredths of an Å off its own minimum, or still the last one's. One k-point can split bonds that should be equal, by as much as 6% for a soft centre in a narrow gap, and so a splitting of that size doesn't show a real distortion. A guest's move off its site may be false too. Orbitals are Kohn–Sham ones at the supercell's one k-point, which misses the band edges, and count from that functional's own valence-band top with no correction for the cell's charge, so they aren't transition levels. The nearest atoms needn't all be bonded.", "host_band_edges_on_r²SCAN's_structure_with_the_mean_potentials_aligned": {"r²SCAN": {"valence_band_top_eV": 0.0, "conduction_band_bottom_eV": 1.92}, "HSE06": {"valence_band_top_eV": -0.27, "conduction_band_bottom_eV": 2.0}}, "host_static_permittivity_in_r²SCAN_principal_values": [10.9, 10.9, 11.0], "r²SCAN": {"moments_and_shares": "within VASP's atomic spheres", "nearest_atoms_of_the_replaced_atom_Å": {"P": [2.54, 2.54, 2.54, 2.54]}, "by_charge": {"+1": {"nearest_atoms_Å": {"P": [1.99, 1.99, 1.99, 2.0]}, "guest_off_its_site_Å": 0.01, "largest_move_of_a_host_atom_Å": 0.55, "the_cell's_moment_μB": 0, "highest_filled_orbital": {"eV": -0.35, "percent_on_the_guest": 0}, "lowest_empty_orbital": {"eV": 1.41, "percent_on_the_guest": 23}}, "0": {"nearest_atoms_Å": {"P": [1.86, 1.87, 1.87, 2.96]}, "guest_off_its_site_Å": 0.59, "largest_move_of_a_host_atom_Å": 0.6, "the_cell's_moment_μB": 1, "moment_on_the_guest_μB": 0.34, "highest_filled_orbital": {"eV": 0.45, "percent_on_the_guest": 34}, "lowest_empty_orbital": {"eV": 1.46, "percent_on_the_guest": 40}}, "-1": {"nearest_atoms_Å": {"P": [1.83, 1.84, 1.84, 3.23]}, "guest_off_its_site_Å": 0.84, "largest_move_of_a_host_atom_Å": 0.6, "the_cell's_moment_μB": 0, "highest_filled_orbital": {"eV": 0.95, "percent_on_the_guest": 45}, "lowest_empty_orbital": {"eV": 2.07, "percent_on_the_guest": 12}}}}, "HSE06": {"moments_and_shares": "Hirshfeld's and Voronoi's, in our DFT code", "nearest_atoms_of_the_replaced_atom_Å": {"P": [2.54, 2.54, 2.54, 2.54]}, "by_charge": {"+1": {"nearest_atoms_Å": {"P": [1.99, 1.99, 1.99, 2.0]}, "guest_off_its_site_Å": 0.02, "largest_move_of_a_host_atom_Å": 0.55, "the_cell's_moment_μB": 0, "highest_filled_orbital": {"eV": -0.37, "percent_on_the_guest": 0}, "lowest_empty_orbital": {"eV": 1.91, "percent_on_the_guest": 10}}, "0": {"nearest_atoms_Å": {"P": [1.87, 1.87, 1.88, 2.97]}, "guest_off_its_site_Å": 0.61, "largest_move_of_a_host_atom_Å": 0.59, "the_cell's_moment_μB": 1, "moment_on_the_guest_μB": 0.45, "highest_filled_orbital": {"eV": 0.4, "percent_on_the_guest": 25}, "lowest_empty_orbital": {"eV": 1.81, "percent_on_the_guest": 32}}, "-1": {"nearest_atoms_Å": {"P": [1.83, 1.84, 1.84, 3.21]}, "guest_off_its_site_Å": 0.85, "largest_move_of_a_host_atom_Å": 0.6, "the_cell's_moment_μB": 0, "highest_filled_orbital": {"eV": 0.94, "percent_on_the_guest": 35}, "lowest_empty_orbital": {"eV": 2.5, "percent_on_the_guest": 5}}}}, "DD-RSH-CAM": {"moments_and_shares": "Hirshfeld's and Voronoi's, in our DFT code", "nearest_atoms_of_the_replaced_atom_Å": {"P": [2.54, 2.54, 2.54, 2.54]}, "by_charge": {"+1": {"nearest_atoms_Å": {"P": [1.99, 1.99, 2.0, 2.0]}, "guest_off_its_site_Å": 0.02, "largest_move_of_a_host_atom_Å": 0.56, "the_cell's_moment_μB": 0, "highest_filled_orbital": {"eV": -0.36, "percent_on_the_guest": 0}, "lowest_empty_orbital": {"eV": 2.0, "percent_on_the_guest": 10}}, "0": {"nearest_atoms_Å": {"P": [1.87, 1.87, 1.88, 2.96]}, "guest_off_its_site_Å": 0.61, "largest_move_of_a_host_atom_Å": 0.59, "the_cell's_moment_μB": 1, "moment_on_the_guest_μB": 0.47, "highest_filled_orbital": {"eV": 0.36, "percent_on_the_guest": 23}, "lowest_empty_orbital": {"eV": 2.03, "percent_on_the_guest": 30}}, "-1": {"nearest_atoms_Å": {"P": [1.83, 1.84, 1.84, 3.19]}, "guest_off_its_site_Å": 0.85, "largest_move_of_a_host_atom_Å": 0.6, "the_cell's_moment_μB": 0, "highest_filled_orbital": {"eV": 0.93, "percent_on_the_guest": 34}, "lowest_empty_orbital": {"eV": 2.61, "percent_on_the_guest": 5}}}}}, "structure": {"host": {"relaxed_in": "r²SCAN", "relaxed_by": "our DFT code", "cell": {"a": 4.016, "c": 5.694}, "sites": [["In", "1a", 0, 0, 0], ["Al", "1c", 0.5, 0.5, 0.5], ["P", "2g", 0, 0.5, 0.2724]], "starting_structure": "a calculated one, made by putting other elements into a structure from the Materials Project or the Crystallography Open Database and relaxing it with the learned potential PET-OMat"}, "defect_in_r²SCAN": {"supercell_vectors_Å": [[-4.016, -8.033, -5.694], [4.016, -8.033, 5.694], [-8.033, 4.016, 5.694]], "the_16_nearest_atoms_from_the_guest_by_charge_Å": {"+1": [["P", 0.0, -1.6, 1.18], ["P", 1.59, 0.0, -1.21], ["P", -1.6, 0.01, -1.19], ["P", -0.01, 1.6, 1.19], ["Al", 2.0, 1.88, 2.73], ["Al", -1.98, -1.91, 2.72], ["Al", 1.89, -1.98, -2.74], ["Al", 1.93, 2.0, -2.72], ["Al", -1.88, 2.02, -2.74], ["Al", 2.01, -1.9, 2.74], ["Al", -2.01, 1.9, 2.74], ["Al", -1.9, -2.01, -2.75], ["In", -3.92, 0.03, 0.08], ["In", 3.94, -0.04, -0.02], ["In", 0.04, 3.98, -0.03], ["In", -0.01, -3.98, -0.05]], "0": [["P", 1.57, 0.32, -0.95], ["P", -1.58, 0.35, -0.93], ["P", 0.0, -1.19, 1.44], ["P", -0.06, 2.34, 1.82], ["Al", -1.95, -1.56, -2.43], ["Al", 1.93, -1.58, -2.46], ["In", 0.0, -3.54, 0.36], ["Al", 1.89, 2.42, -2.36], ["In", 3.84, 0.46, 0.4], ["Al", -1.98, -1.41, 3.05], ["Al", -1.88, 2.46, -2.37], ["In", -3.86, 0.49, 0.43], ["Al", 1.99, -1.44, 3.08], ["P", 0.0, -1.54, -3.83], ["P", -2.05, -3.58, -1.17], ["P", 1.99, -3.61, -1.2]], "-1": [["P", -1.56, -0.51, -0.8], ["P", 1.55, -0.47, -0.86], ["P", 0.0, 1.0, 1.54], ["P", -0.03, -2.58, 1.94], ["Al", -1.93, 1.35, -2.28], ["Al", 1.96, 1.38, -2.32], ["In", 0.06, 3.35, 0.55], ["Al", 1.86, -2.6, -2.2], ["Al", 1.95, 1.19, 3.17], ["P", 0.01, 1.37, -3.68], ["Al", -1.97, 1.2, 3.18], ["In", -3.83, -0.65, 0.58], ["Al", -1.9, -2.65, -2.19], ["In", 3.85, -0.72, 0.44], ["P", -1.98, 3.37, -1.01], ["P", 2.05, 3.4, -1.06]]}}}, "notes": {"on all the methods": ["Charges from +1 to −3 were calculated, in a supercell of 48 atoms whose images lie 10.6 Å apart. There, at one mean-value k-point, away from Γ, VASP relaxed 73 defect structures with PBEsol, and then, with r²SCAN, the best at each charge that the defect held. A relaxation stops, often at its first step in the second functional, once it is predicted to gain under 4 meV more in the first or 8 meV in the second (16 after its first step), and that gain is counted. One that runs out of steps may have up to 50 meV left. The size correction (after Kumagai and Oba) uses a static permittivity of 10.9 to 11.0 by axis. Of the structures in PBEsol, 40 began from random distortions, at charges of +1, 0, −1 and −2. Where PBEsol left other forms near the best there, the lowest few were relaxed in r²SCAN too. Last, five in PBEsol began from the best structure of a nearby charge. That stage, with its finds carried to nearby charges, lowered the first supercell's own state by 0.22 eV at 0, 0.26 eV at −2 and 0.62 eV at −3.", "Only the nearest neighbours are listed, so longer bonds may be left out.", "Every value leaves out spin–orbit coupling, which in r²SCAN narrows the host's gap by 0.05 eV (3%).", "The host was relaxed with its symmetry kept. On a coarser k-mesh that both codes took, VASP's gap with the supercell's PAW files differs from our DFT code's in HSE06 by +0.003 eV (+0.1%), and in DD-RSH-CAM by +0.011 eV (+0.5%).", "DD-RSH-CAM's share of exact exchange comes from the electronic permittivity in r²SCAN, and wasn't made self-consistent. Fitted to the screening in the random-phase approximation on r²SCAN's bands, its inverse range is 1.22 Å⁻¹.", "The search can still miss a lower structure. In 91 settled defects of a random sample, twelve further random starting structures at each charge that they held lowered the least energy at some Fermi level by over 0.1 eV in 11, in r²SCAN's first supercell. The median of those falls was 0.4 eV (17% of the gap), and the largest 1.9 eV. Counting unstable charges too, 27 of 424 states fell by over 0.1 eV. This record's values include no such further random structures.", "At a charge of 0 and −2, the stage with random starts replaced the search's earlier state, for a gain of under 0.5 eV. That earlier state didn't go on to any larger supercell or hybrid, where it could be the lower. ", "To scale any error here, 0.1 eV is 4.4% of this crystal's gap in HSE06. The tests and other runs of ours that the methods' notes cite mostly used earlier builds of the programs."], "on r²SCAN": ["Aligned by the mean electrostatic potential, HSE06's valence-band top lies 0.27 eV below r²SCAN's, and its conduction-band bottom 0.08 eV above r²SCAN's, whose gap is 1.92 eV with the supercell's settings. Unless it is said below, a deep level stays put while those edges move, so its depth changes by that edge's shift.", "With r²SCAN, VASP also relaxed the states that are stable or nearly so in a larger supercell, of 96 atoms whose images lie 13.9 Å apart, and corrected them likewise. That changed their energies by −0.07 eV at +1, 0.00 eV at 0, −0.03 eV at −1, 0.00 eV at −2 and +0.06 eV at −3. The results include those changes, while the structures and the relaxation that follows a capture are the first cell's. Any other charge takes the change of the nearest one that was repeated. Counting from the valence-band top, the first cell alone gave (+1/0) at 1.20 eV; (0/−1) at 1.59 eV.", "At a charge of +1, it has 4 P at 1.99 Å, where In had 4 P at 2.54 Å. At a charge of 0, with one unpaired electron and 60% of the atoms' spin on one C, it has 3 P at 1.87 Å, where In had 4 P at 2.54 Å (of which 1 P is now 2.96 Å away), and lies 0.6 Å off the site. At a charge of −1, it has 3 P at 1.84 Å, where In had 4 P at 2.54 Å (of which 1 P is now 3.23 Å away), and lies 0.8 Å off the site.", "At a charge of −3 it or the atoms near it can rearrange, but the best such structure that was found misses being stable by 0.14 eV where it comes nearest: it has 2 P at 1.77 Å and 1 Al at 2.03 Å, where In had 4 P at 2.54 Å (of which 2 P are now 3.36 to 3.96 Å away), and lies 1.8 Å off the site.", "These energies put the crystal 14 meV per atom above its competing phases of other formulas, which is within the functional's error, so it is taken as level with them, which narrows the chemical potentials' range or fixes them.", "At a charge of 0 the defect can capture a hole from the valence-band top, which frees 1.27 eV. The atoms then move, by 4.6 amu^½ Å in mass-weighted distance, and give 0.71 eV to phonons, so the emission peaks at 0.56 eV. Of that relaxation, 0.03 eV is the correction for the cell's size, mostly for the ions' polarisation beyond it. The motion and its forces are only those within the cell. By the forces that set off that motion, the phonons' mean energy is 16 meV, and so the Huang–Rhys factor is 45. That makes the band 0.25 eV wide at half its height in the cold, and 0.46 eV at 300 K. The two states' parabolas cross 0.11 eV up, which is the classical barrier to capture without light. Any error in HSE06's gap passes into these energies. Stiff modes rule the phonons' mean energy, so the Huang–Rhys factor is a lower bound. In our tests of an earlier version of this method in GaN, emission peaks were 0.15 to 0.9 eV too low, or 4 to 26% of its gap.", "The size correction reaches 2.0 eV in the first supercell, so the energy at a charge of −3 is less sure.", "The chemical potentials rest on energies at 0 K in r²SCAN, by our DFT code, of the elements, the host and any competing phases, each relaxed within its symmetry and searched for lower magnetic states in small cells. Those phases were picked from lists of known and predicted crystals by earlier calculations and learned potentials' estimates, so one may have been missed. Unmeasured cells that seem to be only the host with a little of the guest weren't counted."], "on HSE06": ["Our DFT code then relaxed the perfect cell and five of the defect's structures in HSE06, on the same lattice. The perfect cell's atoms hardly moved. The valence-band top and the gap of 2.27 eV are HSE06's by our DFT code for the crystal's own cell, whose atoms were relaxed likewise, but on a k-mesh and with its symmetry kept. That hardly changed the gap.", "At each structure's end our DFT code searched for a lower electronic state, with the net spin free. The atoms were held in that search, so it can miss a state that is lower only once they have moved. For the states that count it found none more than 0.03 eV lower.", "With r²SCAN, VASP also relaxed the states that are stable or nearly so in a larger supercell, of 96 atoms whose images lie 13.9 Å apart, and corrected them likewise. That changed their energies by −0.07 eV at +1, 0.00 eV at 0, −0.03 eV at −1, 0.00 eV at −2 and +0.06 eV at −3. HSE06 wasn't run in that cell, and its energies at those charges are given the same changes. Any other charge takes the change of the nearest one that was repeated.", "As the Fermi level rises through the gap, the defect's charge goes from +1 to 0, then −1. (+1/0) lies 1.40 eV above the valence-band top and 0.87 eV below the conduction-band bottom. (0/−1) lies 1.51 eV above the valence-band top and 0.76 eV below the conduction-band bottom.", "Counting from the valence-band top, the study from r²SCAN's energies, in the same gap, has (+1/0) at 1.27 eV; (0/−1) at 1.56 eV.", "At a charge of +1, it has 4 P at 1.99 Å, where In had 4 P at 2.54 Å. At a charge of 0, with one unpaired electron and 45% of the atoms' spin on one C, it has 3 P at 1.87 Å, where In had 4 P at 2.54 Å (of which 1 P is now 2.97 Å away), and lies 0.6 Å off the site. At a charge of −1, it has 3 P at 1.84 Å, where In had 4 P at 2.54 Å (of which 1 P is now 3.21 Å away), and lies 0.8 Å off the site.", "At a charge of −3 it can rearrange, but the best such structure that was found misses being stable by 0.27 eV where it comes nearest: it has 2 P at 1.76 Å and 1 Al at 2.02 Å, where In had 4 P at 2.54 Å (of which 2 P are now 3.37 to 3.94 Å away), and lies 1.8 Å off the site.", "The defect's own relaxation in HSE06 gained 0.01 eV at +1, 0.01 eV at 0, 0.01 eV at −1, 0.02 eV at −2 and 0.02 eV at −3.", "At a charge of 0 the defect can capture a hole from the valence-band top, which frees 1.40 eV. The atoms then move, by 4.8 amu^½ Å in mass-weighted distance, and give 0.95 eV to phonons, so the emission peaks at 0.45 eV. Of that relaxation, 0.03 eV is the correction for the cell's size, mostly for the ions' polarisation beyond it. The motion and its forces are only those within the cell. By the forces that set off that motion, the phonons' mean energy is 16 meV, and so the Huang–Rhys factor is 61. That makes the band 0.29 eV wide at half its height in the cold, and 0.53 eV at 300 K. The two states' parabolas cross 0.05 eV up, which is the classical barrier to capture without light. Any error in HSE06's gap passes into these energies. Stiff modes rule the phonons' mean energy, so the Huang–Rhys factor is a lower bound. By these energies so much of what the capture frees goes to phonons that it would hardly give light, so its peak and width are only for information. This hybrid's light, as it's calculated here, wasn't checked against measurement.", "The charge 0 is stable by only 0.06 eV, which is within this method's error, so it may not be stable at all."], "on DD-RSH-CAM": ["Our DFT code then relaxed the perfect cell and five of the defect's structures in DD-RSH-CAM, on the same lattice. The perfect cell's atoms moved by up to 0.01 Å, which gained 0.00 eV, and the defect's structures were given the same moves beforehand. The valence-band top and the gap of 2.38 eV are DD-RSH-CAM's by our DFT code for the crystal's own cell, whose atoms were relaxed likewise, but on a k-mesh and with its symmetry kept. That hardly changed the gap. DD-RSH-CAM's share of exact exchange falls from 100% at short range to 12% at long range, which is the inverse of the crystal's electronic permittivity, and is half way between at 0.4 Å.", "At each structure's end our DFT code searched for a lower electronic state, with the net spin free. The atoms were held in that search, so it can miss a state that is lower only once they have moved. For the states that count it found none more than 0.03 eV lower.", "With r²SCAN, VASP also relaxed the states that are stable or nearly so in a larger supercell, of 96 atoms whose images lie 13.9 Å apart, and corrected them likewise. That changed their energies by −0.07 eV at +1, 0.00 eV at 0, −0.03 eV at −1, 0.00 eV at −2 and +0.06 eV at −3. DD-RSH-CAM wasn't run in that cell, and its energies at those charges are given the same changes. Any other charge takes the change of the nearest one that was repeated.", "As the Fermi level rises through the gap, the defect's charge goes from +1 to 0, then −1. (+1/0) lies 1.45 eV above the valence-band top and 0.92 eV below the conduction-band bottom. (0/−1) lies 1.62 eV above the valence-band top and 0.76 eV below the conduction-band bottom.", "Counting from the valence-band top, the study from r²SCAN's energies, in HSE06's gap of 2.3 eV, has (+1/0) at 1.27 eV; (0/−1) at 1.56 eV. That puts (+1/0) 1.00 eV and (0/−1) 0.71 eV below HSE06's conduction-band bottom.", "At a charge of +1, it has 4 P at 1.99 Å, where In had 4 P at 2.54 Å. At a charge of 0, with one unpaired electron and 47% of the atoms' spin on one C, it has 3 P at 1.87 Å, where In had 4 P at 2.54 Å (of which 1 P is now 2.96 Å away), and lies 0.6 Å off the site. At a charge of −1, it has 3 P at 1.84 Å, where In had 4 P at 2.54 Å (of which 1 P is now 3.19 Å away), and lies 0.8 Å off the site.", "At a charge of −3 it can rearrange, but the best such structure that was found misses being stable by 0.21 eV where it comes nearest: it has 2 P at 1.76 Å and 1 Al at 2.02 Å, where In had 4 P at 2.54 Å (of which 2 P are now 3.36 to 3.93 Å away), and lies 1.8 Å off the site.", "The defect's own relaxation in DD-RSH-CAM gained 0.01 eV at +1, 0.01 eV at 0, 0.01 eV at −1, 0.02 eV at −2 and 0.02 eV at −3.", "At a charge of 0 the defect can capture a hole from the valence-band top, which frees 1.45 eV. The atoms then move, by 4.8 amu^½ Å in mass-weighted distance, and give 0.92 eV to phonons, so the emission peaks at 0.53 eV. Of that relaxation, 0.03 eV is the correction for the cell's size, mostly for the ions' polarisation beyond it. The motion and its forces are only those within the cell. By the forces that set off that motion, the phonons' mean energy is 16 meV, and so the Huang–Rhys factor is 58. That makes the band 0.28 eV wide at half its height in the cold, and 0.52 eV at 300 K. The two states' parabolas cross 0.08 eV up, which is the classical barrier to capture without light. Any error in DD-RSH-CAM's gap passes into these energies. Stiff modes rule the phonons' mean energy, so the Huang–Rhys factor is a lower bound. This hybrid's light, as it's calculated here, wasn't checked against measurement.", "The charge 0 is stable by only 0.09 eV, which is within this method's error, so it may not be stable at all."]}, "run_times": ["HSE06 single point, with a search for lower states, in our DFT code, 2 runs (48 atoms): 101 to 112 s each on 8 vCPUs (AMD EPYC, Intel Xeon).", "HSE06 relaxation, with a search for lower states, in our DFT code, 6 runs (48 atoms): 157 to 1,186 s each on 8 vCPUs (AMD EPYC, Intel Xeon).", "HSE06 band edges of the host in our DFT code, 2 runs (4 atoms): 9 to 10 s each on 16 vCPUs (Intel Xeon).", "HSE06 relaxation of the host's own cell in our DFT code (4 atoms): 10 s on 8 vCPUs (Intel Xeon).", "DD-RSH-CAM single point, with a search for lower states, in our DFT code, 2 runs (48 atoms): 135 to 168 s each on 8 vCPUs (AMD EPYC, Intel Xeon).", "DD-RSH-CAM relaxation, with a search for lower states, in our DFT code, 6 runs (48 atoms): 78 to 651 s each on 8 vCPUs (AMD EPYC, Intel Xeon).", "DD-RSH-CAM band edges of the host in our DFT code, 2 runs (4 atoms): 7 to 12 s each on 16 vCPUs (AMD EPYC, Intel Xeon).", "DD-RSH-CAM relaxation of the host's own cell in our DFT code (4 atoms): 28 s on 8 vCPUs (Intel Xeon).", "HSE06 single point of a reference in our DFT code, 2 runs (1 to 4 atoms): 16 to 20 s each on 8 vCPUs (AMD EPYC).", "r²SCAN single point, with a search for lower states, in our DFT code, 4 runs (48 atoms): 23 to 123 s each on 8 vCPUs (AMD EPYC, Intel Xeon).", "r²SCAN single point of a reference in our DFT code, 2 runs (1 to 4 atoms): 3 to 4 s each on 8 vCPUs (AMD EPYC).", "G₀W₀ of the host in our DFT code (4 atoms): 6 s on 16 vCPUs (AMD EPYC).", "G₀W₀ of a doped supercell in our DFT code, 2 runs (48 atoms): 32 to 109 s each on 16 vCPUs (AMD EPYC)."]}